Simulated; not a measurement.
{"formula": "Zr3AuC2", "space_group": "P6_3/mmc", "property": "orbital make-up of the electronic states", "method": {"name": "r²SCAN, with Löwdin's projections of the states", "program": "our DFT code", "known_error": "In our tests on 61 crystals, our DFT code and VASP agreed within 0.05 eV on a centre and 1 point on a share nine times in ten, but another choice of orbitals often changes a share by 10 to 60% of itself, and typically moves a centre by 0.1 eV, or by 0.3 for an early metal's d and 0.7 for a metal's p."}, "notes": ["Our DFT code projects the states on free atoms' orbitals, made orthogonal by Löwdin's method, and our own script averages over energy, so counts and shares are approximate.", "A shell's centre is the mean energy of the middle 80% of its filled states, over all its element's atoms, and its marks are the means around their 10% and 90% points. Its count includes its share of the bonds, so a formally empty shell has one too.", "Energies are from the Fermi level, and states are counted down to −12 eV, or −17 for Zr 4d and C 2p. A shell may have gaps between its marks, so its centre is a mean and needn't be a level. Weight in a distant band can pull a mark far out, and the centre too.", "Densities of states are of both spins, and are converged to about 5%, except beside narrow peaks and in dips. Those at the Fermi level are averaged over about 0.1 eV, so beside a steep edge they take in its tail.", "The rest of the states lies in shells that aren't named, such as most elements' outer s, or in no orbital, as between the atoms. Most metals' empty p shells aren't projected on, so their neighbours' counts and shares take in part of that weight.", "These states are calculated without spin–orbit coupling, which would split Au 5d."], "caution": "The crystal's structure or ground state is in some doubt; see the notes after the results.", "values": {"filled_shells": {"Zr 4d": {"electrons_per_atom": 2.9, "centre_eV": null, "lower_mark_eV": null, "upper_mark_eV": -0.5}, "Au 5d": {"electrons_per_atom": 9.6, "centre_eV": -4.88, "lower_mark_eV": -5.6, "upper_mark_eV": -3.5}, "C 2p": {"electrons_per_atom": 3.3, "centre_eV": -3.05, "lower_mark_eV": -4.5, "upper_mark_eV": -2.1}}, "states_at_the_fermi_level_per_eV_per_atom": 0.52, "mean_states_per_eV_per_atom_in_ranges_from_the_fermi_level": {"−1.5 to 0 eV": 0.33, "−0.3 to 0 eV": 0.5, "0 to 0.3 eV": 0.48, "0 to 1.5 eV": 0.38}, "shares_at_the_fermi_level_percent": {"Zr 4d": 65, "C 2p": 8, "Au 5d": 3, "the rest": 24}, "states_at_the_fermi_level_per_eV_per_atom_of_its_element": {"Zr 4d": 0.67, "Au 5d": 0.096, "C 2p": 0.12}}, "structure": {"cell": {"a": 3.357, "c": 19.318}, "sites": [["Zr", "2a", 0, 0, 0], ["Zr", "4f", "1/3", "2/3", 0.135], ["Au", "2b", 0, 0, 0.25], ["C", "4f", "1/3", "2/3", 0.5729]], "relaxed_in": "r²SCAN", "starting_structure": "a calculated one from the Open Quantum Materials Database"}, "ground_state": {"method": "r²SCAN", "program": "our DFT code", "energy_above_hull_meV_per_atom": 19, "magnetic_order": "ferromagnetic", "kind_of_order_is_decided_in_this_method": false}, "notes_on_the_results": {"notes": ["Part of Zr 4d lies far down, among the s bands, which pull its lower mark down to −7.9 eV, and can pull its centre too, which comes out at −2.93 eV, so neither is given as a value.", "Within 1.5 eV of the Fermi level the density of states, per eV and atom and averaged over about 0.1 eV, is highest (0.62) at the upper end of that range. Within 1.5 eV of the Fermi level it is lowest (0.14) at −1.40 eV.", "The remaining notes are on the crystal's structure and ground state.", "The magnetic order is undecided, since the lowest states are too close to rank with confidence. DFT often gives a metal weak moments that the real one lacks, so this one's may not be real."]}, "run_times": {"this_property": ["Our DFT code, r²SCAN single point with density of states, 2 runs (12 atoms, 2,116-point k-mesh for the density of states, spin-polarised): 38 s (432 k-points) and 57 s (972 k-points) on 16 vCPUs (AMD EPYC)."]}}